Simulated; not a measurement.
{"step": "SiH4* → SiH3* + H*", "covered_by": "Si*, 18 in the cell, or 15.6 a nm²", "face": "NiSi₂(111)", "about": "Part of a network of reactions for the thermal atomic layer deposition of NiSi2 on itself. The slab was cut from the crystal at rev-vdW-DF2's lattice (a = 5.437 Å), and is 10.9 Å thick, with its lowest 50% of atoms held and Si outermost. In rev-vdW-DF2 it had the lowest surface energy of 18 endings of 9 low-index faces that aren't polar, each in its smallest cell, at chemical potentials midway between those of the film's equilibria with its two neighbouring solids. In rev-vdW-DF2's tests of this slab with Cl, CO and an adatom, a finer k-mesh than the energies' moved an energy of adsorption by up to 0.02 eV (2.5%), a wider cell (where the site was the same) by 0.009 eV (1.1%), and more held layers by 0.01 eV (1.2%), where the percentages are of those energies' mean size.", "method": "Plane-wave PAW DFT in our DFT code. rev-vdW-DF2 made the structures and vibrations, from starts that learned potentials proposed, and r²SCAN+rVV10, optB88-vdW and RPBE are single points on those structures. optB88-vdW is close kin to rev-vdW-DF2, so their agreement shows little. RPBE has no dispersion, so it binds large fragments too weakly, to the slab and to each other. A star marks what is adsorbed. Energies are electronic, with no zero-point energy unless they say so. PET-MAD ran with D3 dispersion. The slab is Ni36Si72, with its lowest 54 atoms held, in a cell of 1.15 nm² by 30 Å, with a dipole correction. Its k-mesh is 2×2 shifted for structures and 3×3 shifted for energies, which are extrapolated from a Gaussian smearing of 0.2 eV. Each energy had a search for lower electronic states. rev-vdW-DF2's also tested for a magnet, and the other methods have spin only where it found one. In a bond or a structure the slab's atoms are marked (s) and the layer's (l), and z is from the slab's highest atom under the layer alone. Atoms count as bonded within 1.22 times the sum of their covalent radii plus 0.1 Å, and hollows of different stacking aren't told apart. Wavenumbers are with the slab held still, so by the reduced mass the stretch of a bond to one of its atoms is too low, by up to about half where that atom is much the lighter. The layer is held still too, so the stretch of a heavy atom's bond to one of its light atoms can be several times too low. The layer serves as the surface. Its atoms stay near their places in the lowest arrangement found in which all touch the slab, and none of the slab's moves by over about 1.8 Å. Each energy is taken against that layer alone. Whatever the equation names is added to the whole layer. Whether such a layer would form, or last at a process's temperature, isn't tested here. Each reactant and product is at its lowest found, in a cell of its own with the whole layer. But SiH4* was sought by landing the free molecule, so a lower form may lie behind a barrier. A path may pass through such a form, and the values still count from the given one.", "the_layer_alone_in_rev-vdW-DF2": {"copies_by_their_bonds": {"Si to 1 Ni and 3 Si": 9, "Si to 1 Si": 9}, "contacts_of_bonding_length_between_copies": {"Si–Si": 27}}, "search": "The learned potential PET-MAD began 18 scans and 40 guesses with the bonds half made, and refined the lowest. DFT tried 2 of its lowest paths, and a lower one may exist. Moves between sites are taken to be faster than the step.", "known_errors": ["Against 15 barriers of small molecules on Ru, Rh, Ir and NiAl, derived from measurements (three are those of functionals that match molecular beams, one of them RPBE), the mean absolute error was 0.41 eV (46% of the mean size) in rev-vdW-DF2, 0.50 (55%) in r²SCAN+rVV10, 0.35 (39%) in optB88-vdW and 0.16 (18%) in RPBE. On average rev-vdW-DF2 put the 7 from the gas 0.56 eV (77%) too low, the 5 splittings on the surface 0.29 eV (31%) too low and the 3 recombinations 0.28 eV (22%) too high. In rev-vdW-DF2, 29 differences between them of over 0.2 eV (0.87 on average) were 58% off, and 86% had the right sign. So rev-vdW-DF2 missed our pass mark (0.2 eV and 25%, with differences under 50% off and 85% right in sign). RPBE met it. Trends between faces are barely tested. No measured case had a halogen, a precursor or a large ligand, or was on Mo or a silicide.", "That check is of clean faces. Among spectators only two values were checked, water's binding among O on Ru and CO's barrier to burning among O on Rh (with 0.44 of a layer, against the measured 0.5), and the mean absolute error was 0.18 eV (20% of the mean size) in rev-vdW-DF2, 0.33 (37%) in r²SCAN+rVV10, 0.18 (21%) in optB88-vdW and 0.27 (30%) in RPBE. These are too few for a pass.", "A lower arrangement may exist. A fragment that is no step's reactant has seldom had such a start.", "Of 161 random states and tops on covered faces, a search twice as long from another seed found one lower by over 0.1 eV for 29 (18%), by 1.12 eV at most, and only a higher one for 25. It found one for 1 of the 2 that had none.", "In 14 random cases with no spin in the narrower cells, VASP's r²SCAN+rVV10 gave the saddles' heights over their two ends within 0.008 eV of this program's on average (1.0% of their mean size), and 0.04 eV at worst."], "outcome": "The top is a saddle that was converged on DFT's forces, with a negative curvature along its mode. DFT relaxations from its two sides gave the structures before and after it. Those could stop at 0.05 eV/Å, so either may be a shelf and no true minimum.", "top_above_the_reactants_eV": {"covered": {"rev-vdW-DF2": 0.83, "r²SCAN+rVV10": 0.86, "optB88-vdW": 0.88, "RPBE": 0.99, "range": "0.16 eV, 18% of their mean size (0.05 eV without RPBE)"}, "clean": {"rev-vdW-DF2": 0.81, "r²SCAN+rVV10": 0.76, "optB88-vdW": 0.89, "RPBE": 0.96}}, "top_above_the_free_molecule_eV": {"covered": {"rev-vdW-DF2": 0.65, "r²SCAN+rVV10": 0.68, "optB88-vdW": 0.66, "RPBE": 1.1, "range": "0.45 eV, 58% of their mean size (0.03 eV without RPBE)", "signs": "agree"}, "clean": {"rev-vdW-DF2": 0.61, "r²SCAN+rVV10": 0.56, "optB88-vdW": 0.63, "RPBE": 1.05}}, "top_above_the_products_eV": {"covered": {"rev-vdW-DF2": 1.73, "r²SCAN+rVV10": 1.91, "optB88-vdW": 1.97, "RPBE": 1.83, "range": "0.24 eV, 13% of their mean size (0.24 eV without RPBE)"}, "clean": {"rev-vdW-DF2": 1.54, "r²SCAN+rVV10": 1.73, "optB88-vdW": 1.6, "RPBE": 1.56}}, "reaction_energy_eV": {"covered": {"rev-vdW-DF2": -0.9, "r²SCAN+rVV10": -1.04, "optB88-vdW": -1.09, "RPBE": -0.84, "range": "0.25 eV, 26% of their mean size (0.19 eV without RPBE)", "signs": "agree"}, "clean": {"rev-vdW-DF2": -0.73, "r²SCAN+rVV10": -0.96, "optB88-vdW": -0.71, "RPBE": -0.6}}, "rise_of_the_top_from_the_clean_face_eV": {"rev-vdW-DF2": 0.04, "r²SCAN+rVV10": 0.12, "optB88-vdW": 0.03, "RPBE": 0.05, "range": "0.09 eV, of values near zero (0.09 eV without RPBE)", "signs": "too near zero to tell"}, "rates": {"about": "By transition-state theory, at kT/h over the highest in free energy of the top and the two sides, with no tunnelling, diffusion or count of equivalent paths. Where two fragments meet, a constant is per site, and is to be multiplied by both coverages. The adsorbate's atoms vibrate harmonically on a rigid slab, with imaginary modes and those under 50 cm⁻¹ raised to that, which understates the entropy of what is loosely bound. They leave out the layer's own vibrations and the entropy of its arrangements.", "°C": [200, 300, 400], "forward": {"rev-vdW-DF2_zero_point_change_to_the_top_eV": -0.09, "rev-vdW-DF2_prefactor_over_the_top_at_300_°C_per_s": "1.8e+11", "log10_rate_constant_per_s": {"rev-vdW-DF2": [3.4, 4.8, 5.7], "r²SCAN+rVV10": [3.0, 4.4, 5.5], "optB88-vdW": [2.8, 4.3, 5.3], "RPBE": [1.6, 3.3, 4.5], "range": [1.8, 1.5, 1.2], "range_without_RPBE": [0.6, 0.5, 0.4]}}, "backward": {"rev-vdW-DF2_zero_point_change_to_the_top_eV": -0.08, "rev-vdW-DF2_prefactor_over_the_top_at_300_°C_per_s": "3.2e+12", "log10_rate_constant_per_s": {"rev-vdW-DF2": [-5.1, -2.0, 0.2], "r²SCAN+rVV10": [-7.0, -3.5, -1.1], "optB88-vdW": [-7.7, -4.1, -1.6], "RPBE": [-6.1, -2.8, -0.5], "range": [2.6, 2.1, 1.8], "range_without_RPBE": [2.6, 2.1, 1.8]}}, "from_the_gas": {"about": "Of an ideal gas that is trapped at every collision, and then either leaves or takes this step, on 15 sites a nm².", "collisions_per_site_and_s_at_10_Pa": [14000.0, 13000.0, 12000.0], "log10_chance_per_collision": {"rev-vdW-DF2": [-8.6, -7.4, -6.5], "r²SCAN+rVV10": [-9.0, -7.7, -6.7], "optB88-vdW": [-8.7, -7.5, -6.5], "RPBE": [-13.4, -11.4, -9.9], "range": [4.8, 4.0, 3.4], "range_without_RPBE": [0.4, 0.3, 0.2]}}}, "in_rev-vdW-DF2": {"apart": {"SiH4*": "no bond to the slab", "H*": "H to 1 Si", "SiH3*": "Si to 1 Si"}, "along_the_path": {"before": {"eV_against_the_top_on_the_structures_mesh": -0.79, "parting_Si1–H2_Å": 1.49, "bonded": "no bond to the slab"}, "top": {"eV_against_the_top_on_the_structures_mesh": 0.0, "parting_Si1–H2_Å": 1.77, "bonded": "Si to 1 Si; H to 1 Si"}, "after": {"eV_against_the_top_on_the_structures_mesh": -1.27, "parting_Si1–H2_Å": 3.59, "bonded": "Si to 1 Si; H to 1 Si"}}, "at_the_top": {"bonds_to_the_slab_Å": {"Si1–Si(l)": [2.68], "H2–Si(l)": [1.74]}, "own_bonds_Å": {"Si1–H2": 1.77, "Si1–H3": 1.49, "Si1–H4": 1.51, "Si1–H5": 1.5}, "bader_charge_e": -0.24, "bader_charges_e": {"Si1": 2.16, "H2": -0.49, "H3": -0.64, "H4": -0.63, "H5": -0.63}, "work_function_eV": {"the_layer_alone": 4.77, "with_it": 4.72}, "wavenumbers_cm-1": "547i 48 113 179 221 333 508 703 820 876 940 1200 2044 2081 2150", "structure_Å": "Si1 0.00 0.00 4.99; H2 1.41 0.13 3.93; H3 -0.05 1.40 5.51; H4 -1.34 -0.65 5.23; H5 0.91 -0.82 5.86; Si(l) -1.01 0.32 2.53; Si(l) 2.58 0.31 2.65"}}, "notes": ["SiH4* is taken as it lands from the gas, with no full bond from its Si to the slab. A form with one may be much lower, and may be the one in which it lands on another face.", "In RPBE the reactant lies above the free molecule at this structure, so barriers and rates from that state mean little there."], "notes_on_the_results": {"doubts": ["SiH3* moves an atom of the slab or the layer by 1.41 Å, so it doesn't simply lie on the face as that was cut."]}, "run_times": ["a search for a fragment's layers with the learned potential PET-MAD (129 atoms): 3,088 s on 16 vCPUs (AMD EPYC).", "anneals by molecular dynamics, and relaxations with a learned potential, and not DFT (126 atoms): 99 s on one shared H100.", "relaxations with a learned potential, and not DFT (126 atoms): 1 s on one shared H100.", "rev-vdW-DF2 relaxation of a slab in our DFT code, 2 runs (126 atoms): 76 to 89 s each on 16 vCPUs (AMD EPYC, Intel Xeon).", "rev-vdW-DF2 single point on a slab in our DFT code, with a search for lower electronic states, 4 runs (126 to 131 atoms): 62 to 525 s each on 16 vCPUs (AMD EPYC, Intel Xeon).", "a search for a fragment's poses with the learned potential PET-MAD (131 atoms): 258 s on 16 vCPUs (AMD EPYC).", "a search for a step's saddles with the learned potential PET-MAD (131 atoms): 1,515 s on 16 vCPUs (AMD EPYC).", "rev-vdW-DF2 search for a saddle and its ends in our DFT code, with the learned potential PET-MAD choosing the steps (131 atoms): 756 s on 16 vCPUs (AMD EPYC).", "r²SCAN+rVV10 single point on a slab in our DFT code, with a search for lower electronic states, 2 runs (126 to 131 atoms): 443 to 626 s each on 16 vCPUs (Intel Xeon).", "optB88-vdW single point on a slab in our DFT code, with a search for lower electronic states, 2 runs (126 to 131 atoms): 48 to 143 s each on 16 vCPUs (AMD EPYC, Intel Xeon).", "RPBE single point on a slab in our DFT code, with a search for lower electronic states, 2 runs (126 to 131 atoms): 53 to 82 s each on 16 vCPUs (AMD EPYC, Intel Xeon).", "rev-vdW-DF2 force constants of an adsorbate by finite differences in our DFT code (131 atoms): 448 s on 16 vCPUs (AMD EPYC)."]}